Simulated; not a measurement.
{"formula": "TiSn2O6", "space_group": "P4_2/mnm", "property": "surface energy and band edges", "of": {"face": "(1 0 0)", "termination": "3 O, with TiSn2 at 0.92 Å beneath it as cut"}, "method": {"name": "r²SCAN on a slab, with HSE06 for the band edges that are marked so", "program": "dft", "known_error": "In our tests on ten faces, ionisation energies were on average 0.4 eV off in HSE06 and 0.8 in r²SCAN, and up to 1.1 and 1.7 too low (MgO), and seven faces' affinities 0.3 and 0.4 eV off on average, and up to 0.9 and 1.2; the surface energy is untested."}, "notes": ["The cut breaks 9.1 Sn–O (2.06 Å) and 4.5 Ti–O (1.98 Å) bonds per nm², for the two new faces together.", "The slab is bare and stoichiometric. A learned potential (PET-OMat) chose its cut and starting positions, from which r²SCAN relaxed it, with its middle held. A reconstruction may have been missed.", "The values leave out spin–orbit coupling.", "The remaining notes are on the crystal's structure and ground state.", "The gap in r²SCAN is typically 20 to 30% too narrow, by our tests."], "structure": {"cell": {"a": 4.704, "c": 9.383}, "sites": [["Ti", "2a", 0, 0, 0], ["Sn", "4e", 0, 0, 0.3338], ["O", "4f", 0.2971, 0.2971, 0], ["O", "8j", 0.3089, 0.3089, 0.3395]], "relaxed_in": "r²SCAN", "starting_structure": "a calculated one from the Open Quantum Materials Database", "slab": {"atoms": 90, "thickness_A": 23.5, "surface_cell": {"a": 4.7, "b": 9.38, "gamma": 90.0}}}, "values": {"surface_energy_J_per_m2": 1.24, "ionisation_energy_eV": 8.06, "electron_affinity_eV": 5.83, "ionisation_energy_hse06_eV": 8.92, "electron_affinity_hse06_eV": 5.38, "gap_at_face_eV": 2.23, "tensile_surface_stress_averaged_over_directions_N_per_m": 1.1, "outer_atoms_move_out_from_slab_middle_A": {"O": 0.08}}, "ground_state": {"method": "r²SCAN", "program": "dft", "energy_above_hull_meV_per_atom": 33, "magnetic_order": "none"}, "run_times": {"this_property": ["The learned potential PET-OMat, first guess at the structure, which DFT may not use (18 atoms): 9 s on 4 vCPUs (AMD EPYC).", "The learned potential PET-OMat, screening and relaxations of candidate slabs, 3 runs (at most 128 atoms): from 2.0 min (1 face) to 6.6 min (13 faces) on 16 vCPUs, summing to 12 min.", "r²SCAN relaxation in a fixed cell, 2 runs (cell with vacuum): 21 s (54 atoms, 8 k-points, 6 steps) and 43 s (72 atoms, 6 k-points, 8 steps) on 16 vCPUs.", "r²SCAN relaxation in a fixed cell (54 atoms, 8 k-points, cell with vacuum, 5 steps): 5 s on one H100 GPU.", "r²SCAN relaxation in a fixed cell (54 atoms, 8 k-points, cell with vacuum, 6 steps): 72 s on 4 vCPUs (AMD EPYC 9R45).", "r²SCAN single point, 6 runs: from 6 s (18 atoms, 96 k-points) to 69 s (72 atoms, 12 k-points, cell with vacuum) on 4 vCPUs, summing to 3.0 min.", "r²SCAN single point (54 atoms, 10 k-points, cell with vacuum): 22 s on 16 vCPUs (AMD EPYC).", "r²SCAN relaxation in a fixed cell, 4 runs (cell with vacuum): from 53 s (108 atoms, 6 k-points, 11 steps) to 70 s (90 atoms, 8 k-points, 8 steps) on 16 vCPUs (AMD EPYC), summing to 4.1 min.", "r²SCAN single point, 6 runs (cell with vacuum): from 12 s (54 atoms, 6 k-points) to 51 s (90 atoms, 10 k-points) on 16 vCPUs (AMD EPYC), summing to 3.7 min.", "r²SCAN single point, 3 runs (cell with vacuum): from 35 s to 38 s (both of those: 54 atoms, 6 k-points) on 4 vCPUs (AMD EPYC), summing to 1.8 min.", "r²SCAN single point with band energies, 4 runs (cell with vacuum): from 55 s (90 atoms, 15 k-points, bands at 18 k-points) to 89 s (90 atoms, 10 k-points, bands at 18 k-points) on 16 vCPUs (AMD EPYC), summing to 4.8 min.", "r²SCAN single point with band energies (18 atoms, 75 k-points, bands at 1 k-point): 7 s on 4 vCPUs (AMD EPYC).", "HSE06 single point with band energies (18 atoms, 75 k-points, bands at 2 k-points): 17 s on 16 vCPUs (AMD EPYC).", "HSE06 single point, 4 runs (cell with vacuum): from 45 s to 98 s (both of those: 54 atoms, 6 k-points) on 16 vCPUs (AMD EPYC), summing to 5.2 min.", "Together these used 9.0 vCPU-hours and 5 s of an H100.", "These runs were for 4 cuts of its faces together."]}}